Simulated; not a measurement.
{"title": "Selective deposition: MoO₂Cl₂ [dichlorodioxomolybdenum] on a layer of the inhibitor EtOH [ethanol] on hydroxylated monoclinic ZrO₂(-111), with 4.5 bridging OH per nm²", "layer": {"each_molecule_binds_by": "EtOH + OH* → C₂H₅O* + H₂O", "molecules_in_the_full_cell": 6, "molecules_per_nm2": 4.5, "note": "The layer is taken as given here, whether or not it would form and last at a process's temperature."}, "notation": "A star marks what is bound to the surface, and an inhibitor's group is written as its formula in square brackets.", "series": [{"series": "Selective deposition: MoO₂Cl₂ [dichlorodioxomolybdenum] on a layer of EtOH [ethanol] on each surface", "what_changes": "the surface"}, {"series": "Selective deposition: each precursor on a layer of EtOH [ethanol] on hydroxylated monoclinic ZrO₂(-111), with 4.5 bridging OH per nm²", "what_changes": "the precursor"}, {"series": "Selective deposition: MoO₂Cl₂ [dichlorodioxomolybdenum] on a layer of each inhibitor on hydroxylated monoclinic ZrO₂(-111), with 4.5 bridging OH per nm²", "what_changes": "the inhibitor"}], "method": {"slab": "The slab was cut from the bulk crystal, with 3 trilayers, of which the lowest is held. Water was split on it, at places that were sought with the learned potential PET-MAD and ranked in r²SCAN+rVV10. Its back has the same ending, which is held too. Learned potentials proposed the layer's packing. For this record DFT relaxed all but the 45 held atoms of the slab's 162 (Zr₃₆C₁₂H₃₆O₇₈), in a periodic cell of 11.97 by 12.18 Å at 114° (1.33 nm²) that is 27.5 Å high. Those atoms and that height are the full layer's.", "dft": "Plane-wave PAW DFT, with a cutoff of 540 eV (around which the plane waves fade out), the Γ point alone, Gaussian smearing of 0.01 eV and a dipole correction. Each gas is one molecule in a box, at the same cutoff. Structures were converged on r²SCAN+rVV10's own forces, to 0.05 eV/Å, or at worst 0.1, unless a doubt says otherwise, by our optimiser, in which a learned potential only chooses the next point. Each energy is then a single point with a search for lower electronic states, magnetic ones included. The values in HSE06-D3(BJ), optB88-vdW, rev-vdW-DF2 and ωB97M-V are such single points on r²SCAN+rVV10's structures, and not those methods' own minima or saddles.", "search": "The structures were proposed by the potential PET-MAD (PET-MAD-S 1.6, learned from r²SCAN without spin), with D3(BJ) added. For binding, the whole precursor was dropped on the layer from up to 32 starts, and the lowest were briefly annealed with the layer. A reaction's own start counts as bound too, unless the potential's way in to it has a hump that would hinder it. A lower start behind such a hump is noted, or listed as a reaction if it binds by over 1.8 eV. Each search's energies count from the lowest, in DFT, of a few forms of the layer alone, among them any lower one that it had itself made. These reactions were searched, unless a note says otherwise: the sort that is fastest on the clean face and up to two others, at the roomiest places that the layer leaves, and the likeliest of a few sorts of attack on the inhibitor. For each, the precursor was lowered into the layer from up to 32 starts, held with its bonds half made, and annealed. The lowest structures were climbed to saddles, or scanned along those bonds. Where the top was low, the precursor was also drawn back out by stages, to look for a higher point on its way in. DFT then converged the best path's top and its products, but didn't follow the path between them. A saddle has a negative curvature in DFT along the reacting bonds, and may have soft unstable motions besides. Where none was reached, the top is a structure that springs held, without the springs' energy, which can lie above or below the true saddle. Where the way in has a top too, the values are for the one whose free energy at 500 K is estimated to be higher, and each rate takes whichever is higher by its own method and temperature. A second learned potential also annealed some of the best structures, and its structure is used where DFT found that clearly lower. A lower pose or path, or another reaction altogether, may exist.", "states": "All of these are r²SCAN+rVV10's, unless a key names another method. An atom's number is its place in the cell, and a bonded neighbour is any atom within about 1.3 times the sum of the covalent radii, which at a saddle can be a mere contact. Energies count from the surface before the step, with any arriving gas far away. A slab's gap and edges are those of the whole thin slab at its k-points, surface states and underside included, so they aren't the material's own. The dipole is the whole cell's, and is positive where its positive end is on top. The room above a site is the mean distance to the inhibitors' nearest heavy atom from points 1.5, 3 and 4.5 Å above it, each counted up to 6 Å. Positions are those of the precursor and the atoms that hold it, with the vacuum along +z.", "rates": "Rates are by transition-state theory, from each named method's energies on r²SCAN+rVV10's structures, with a value for each temperature. The spread is the range of the methods' logarithms. rev-vdW-DF2 and optB88-vdW are close kin, so their agreement shows little. Gases are ideal, with their translation, rigid rotation, symmetry number and spin. Vibrations from the clean face are r²SCAN+rVV10's harmonic ones for the same sort of state without the inhibitor, so they leave out any entropy that crowding takes. Estimated vibrations come from a rule of ours, which turns a gas's rigid motions into soft vibrations and is fitted to calculated ones, so their prefactors are only typical ones. On 919 calculated states, most of them outside that fit, it misses the free energy's thermal part by 12% on average (about 13-fold in a rate at 280 °C), and by far more with bulky ligands, so it's shifted to match a like calculated state where there is one. Every site is taken to cover 0.2 nm², to match the calculated one, to ignore its neighbours and to trap each molecule that strikes it while it's empty. Desorption follows from that by detailed balance. “At once” marks a constant over kT/h, about 10¹³ s⁻¹, where this theory fails and no spread is given. A reaction's rate is how fast an unreacted site is converted for good, if that were its only reaction. A product can fall back until its by-product leaves, or until a further step uses it up, which is assumed to take a second. Only the time that a site spends unreacted is counted, so a rate can exceed that step's. The rate includes the wait for a molecule, so it can't exceed the collisions, and methods that all reach that limit may still differ on the barrier. Tunnelling, other conformers and a weakly bound molecule's free gliding are left out, so the spread isn't the whole error. These are single steps on an ideal face, and not rates of growth."}, "known_errors": ["This method's transition states missed our check against measurements: r²SCAN+rVV10 put 18 of 19, mostly of small molecules on silicon and metals, lower against the gas than experiments do, and was off by 0.38 eV on average (76% of their mean size, or 3.7 decades in a rate at 250 °C), and rev-vdW-DF2 by 0.30 eV (59%). A second check judged r²SCAN+rVV10's mean errors by pass marks that we fixed beforehand. Its measurements are mostly of small molecules, and its desorptions mostly of weakly bound ones, near 200 K. The 55 free-energy barriers to desorption from metals were 22% off, mostly too high, which passes, but is no better than guessing one value for all (rev-vdW-DF2 was 30% off, mostly too low, and misses). Without Au and Ag r²SCAN+rVV10's error is 32%, which would miss. The 31 on bare oxides and graphite were 18% off, which passes (rev-vdW-DF2 was 29% off, and misses). The 20 prefactors of desorption were 1.5 decades off, mostly too high, which only just passes, but is no better than guessing one value for all. The 16 free-energy barriers to a first reaction on metals were 26% off, mostly too low, which misses (rev-vdW-DF2 was 26% off, mostly too low, and misses). The 14 free-energy barriers to a layer's decomposition on metals were 51% off, mostly too high, which misses, and is no better than guessing one value for all (rev-vdW-DF2 was 50% off, and misses). The worst was four times too high, in a perfect layer that left its fragments no free site, and 3 more layers gave no value. The 10 chances that a precursor reacts at a collision were 4.2 decades off, too high in 8, which misses, and is no better than guessing one value for all (rev-vdW-DF2 was 4.0 decades off, too high in 8, and misses). About half of those references are our estimates from the dose that saturates a face, whereas the calculation is for its best site. The 12 chances that H₂ or CH₄ reacts at a collision with a metal were 1.6 decades off, too high in 12, which passes (rev-vdW-DF2 was 1.0 decades off, too high in 10, and passes). The 43 full layers' densities were 27% off, which misses. On metals the outcome was right for 42 of 43 molecules that react on heating, and 18 of 27 that leave whole, which misses. Another 5 of its slowest cases hadn't ended. No rate was checked for a precursor of Mo, Ru or Hf, on a native oxide, or for any precursor on a layer.", "The layer is one packing in a small periodic cell, on an ideal slab, and a missing molecule repeats in every cell. A real layer has a range of gaps, and boundaries and dirt, and can spread aside to make room. A co-reactant can also change it, as by hydrolysing a silane's remaining ligands. So these numbers don't say whether a real film grows. No barrier in a layer has been checked against a measurement.", "Forty cases on layers were searched again, from another seed and with twice the effort. In r²SCAN+rVV10, 76 bound states moved by 0.06 eV on average (5% of the binding), and three were lower by 0.2 to 0.9 eV. 126 reactions' tops moved by 0.15 eV (13% of their mean distance from the gas's level): 12 were lower by 0.2 to 1.3 eV, and 14 higher by 0.2 to 1.0. So the fastest rate at 250 °C moved over a hundredfold on 17 of 75 faces. Both searches share their potentials and their rules for sites, and can miss the same path.", "Outside the rates, energies are electronic ones, extrapolated to no smearing, with no zero-point, thermal or entropy terms and no spin–orbit coupling. They hold for this slab and coverage, and the slab's size wasn't varied for this case.", "These are calculated steps on ideal slabs, and no forecast of whether or where a film grows, even where the methods agree. A rule that we built on such steps called 22 of 50 published cases of selective deposition rightly (44%), where always saying “no selectivity” gets 25."], "on_the_full_layer": {"the_layer_alone": {"room_above_the_roomiest_site_Å": 3.0, "gap_eV": {"r²SCAN+rVV10": 4.03, "HSE06-D3(BJ)": 5.15}, "band_edges_from_the_vacuum_eV": {"r²SCAN+rVV10": {"highest_filled": -5.67, "lowest_empty": -1.65}, "HSE06-D3(BJ)": {"highest_filled": -6.41, "lowest_empty": -1.26}}, "dipole_e_Å": 0.34}, "binding": {"value": {"quantity": "adsorption energy of the whole precursor, which is negative where it binds", "eV": {"r²SCAN+rVV10": -1.98, "HSE06-D3(BJ)": -2.08, "optB88-vdW": -1.68, "rev-vdW-DF2": -1.45, "ωB97M-V": -2.13}, "agreement": "The slab's 5 methods with dispersion agree on the sign, and span 0.68 eV, or 34% of r²SCAN+rVV10's value."}, "held_by": "bonding of its Mo to the face's O, bonding of its O to the face's Zr, bonding of its Cl to the face's Zr and bonding of its Mo to an inhibitor's O", "shortest_distances_Å": {"its Cl to the face's Zr": 2.68, "its O to the face's Zr": 2.25, "its Mo to the face's O": 2.01}, "height_of_its_Mo_above_the_undisturbed_layer's_highest_heavy_atom_Å": -1.4, "bader_charge_of_the_bound_molecule_e": -0.29, "changes_among_the_surface's_own_bonds": "Zr103–O149 formed"}, "reactions": [{"sort": "an attack at the O that anchors the inhibitor, with a ligand going to the face's Zr", "equation": "[C₂H₅O]* + MoO₂Cl₂ → Cl* + [C₂H₅O]MoO₂Cl", "outcome": "Its products lie above any top that was found, so it rises to them.", "doubts": ["Some of these results are doubtful; see the notes after them."], "values": [{"quantity": "reaction energy with its last product in the gas, from the layer and the gas apart", "eV": {"r²SCAN+rVV10": -0.39, "HSE06-D3(BJ)": -0.41, "optB88-vdW": -0.29, "rev-vdW-DF2": -0.34, "ωB97M-V": -0.41}, "agreement": "The slab's 5 methods with dispersion agree on the sign, and span 0.12 eV, or 31% of r²SCAN+rVV10's value."}], "states": [{"state": "the surface without what leaves", "energy_eV": -0.39, "lengths_Å": {"Cl166–Zr99": 2.6}, "bonded_neighbours_Å": {"Zr99": "O111 2.05, O90 2.13, O87 2.17, O96 2.19, O106 2.20, O78 2.23, Cl166 2.60", "Cl166": "Zr99 2.60"}, "bader_charges_e": {"Zr99": 2.64, "Cl166": -0.74}, "gap_eV": {"r²SCAN+rVV10": 4.05, "HSE06-D3(BJ)": 5.17}, "dipole_e_Å": 0.19}], "positions_Å": {"the surface without what leaves": "O78 1.65 5.70 12.09; O87 3.34 7.38 13.45; O90 2.47 3.79 13.70; O96 0.89 7.63 14.07; Zr99 2.09 5.81 14.28; O106 4.16 5.35 14.87; O111 0.17 5.26 14.78; Cl166 2.45 6.95 16.59"}, "notes_on_the_results": {"doubts": ["The surface without what leaves was built afresh from the undisturbed layer, which gave a lower form than the search's own. No path to that form was searched.", "In the learned potential its products didn't keep the equation's bonds while they lay together on the surface, so only their energy apart is given."]}}], "not_searched": ["The layer leaves no site for exchange of its Cl with the face's O–H.", "The clean face's reaction O–H* + MoO₂Cl₂ → O–MoOCl₂(OH)* wasn't searched here.", "The clean face's reaction MoO₂Cl₂ → MoO₂Cl* + Cl* wasn't searched here."], "rates": {"celsius": [250, 400, 550], "gas_pressure_Pa": 10, "log10_collisions_with_a_site_per_second": [4.2, 4.2, 4.1], "the_whole_molecule": {"vibrations": "estimated", "entropy_of_adsorption_J_per_mol_K_at_400_C_and_1_bar": -205, "desorption": {"log10_prefactor_per_second_at_400_C": 18.7, "arrhenius_activation_energy_eV_at_400_C": {"r²SCAN+rVV10": 1.91, "rev-vdW-DF2": 1.38, "optB88-vdW": 1.61, "HSE06-D3(BJ)": 2.01, "ωB97M-V": 2.06}, "log10_rate_constant_per_second": {"r²SCAN+rVV10": [0.3, 4.4, 7.0], "rev-vdW-DF2": [5.3, 8.3, 10.2], "optB88-vdW": [3.1, 6.6, 8.8], "HSE06-D3(BJ)": [-0.7, 3.6, 6.3], "ωB97M-V": [-1.2, 3.2, 6.0], "spread": [6.5, 5.1, 4.2]}}, "log10_share_of_sites_taken_if_it_did_not_react": {"r²SCAN+rVV10": [0.0, -0.4, -2.9], "rev-vdW-DF2": [-1.2, -4.2, -6.1], "optB88-vdW": [0.0, -2.5, -4.7], "HSE06-D3(BJ)": [0.0, -0.1, -2.2], "ωB97M-V": [0.0, 0.0, -1.9], "spread": [1.2, 4.2, 4.2]}}, "reactions": [{"equation": "[C₂H₅O]* + MoO₂Cl₂ → Cl* + [C₂H₅O]MoO₂Cl, where the inhibitor's group is in square brackets", "note": "Its energy rises all the way to its products, with no transition state.", "vibrations": "estimated", "log10_chance_that_a_colliding_molecule_reacts_before_it_leaves": {"r²SCAN+rVV10": [0.0, 0.0, 0.0], "rev-vdW-DF2": [0.0, 0.0, 0.0], "optB88-vdW": [0.0, 0.0, 0.0], "HSE06-D3(BJ)": [0.0, 0.0, 0.0], "ωB97M-V": [0.0, 0.0, 0.0], "spread": [0.0, 0.0, 0.0]}, "log10_rate_per_site_per_second": {"r²SCAN+rVV10": [4.2, 4.2, 4.1], "rev-vdW-DF2": [4.2, 4.2, 4.1], "optB88-vdW": [4.2, 4.2, 4.1], "HSE06-D3(BJ)": [4.0, 4.2, 4.1], "ωB97M-V": [3.7, 4.2, 4.1], "spread": [0.5, 0.0, 0.0]}}]}}, "on_the_layer_with_one_molecule_missing": {"the_layer_alone": {"room_above_the_roomiest_site_Å": 3.7, "gap_eV": {"r²SCAN+rVV10": 4.05, "HSE06-D3(BJ)": 5.16}, "band_edges_from_the_vacuum_eV": {"r²SCAN+rVV10": {"highest_filled": -5.8, "lowest_empty": -1.75}, "HSE06-D3(BJ)": {"highest_filled": -6.54, "lowest_empty": -1.38}}, "dipole_e_Å": 0.26}, "binding": {"value": {"quantity": "adsorption energy of the whole precursor, which is negative where it binds", "eV": {"r²SCAN+rVV10": -2.21, "HSE06-D3(BJ)": -2.33, "optB88-vdW": -1.91, "rev-vdW-DF2": -1.69, "ωB97M-V": -2.36}, "agreement": "The slab's 5 methods with dispersion agree on the sign, and span 0.67 eV, or 30% of r²SCAN+rVV10's value."}, "held_by": "bonding of its Mo to the face's O, bonding of its O to the face's Zr, bonding of its Cl to the face's Zr and bonding of its Mo to an inhibitor's O", "shortest_distances_Å": {"its Cl to the face's Zr": 2.69, "its O to the face's Zr": 2.25, "its Mo to the face's O": 2.02}, "height_of_its_Mo_above_the_undisturbed_layer's_highest_heavy_atom_Å": -1.3, "bader_charge_of_the_bound_molecule_e": -0.28, "changes_among_the_surface's_own_bonds": "Zr103–O143 formed"}, "reactions": [{"sort": "exchange of its Cl with the face's O–H", "equation": "O–H* + MoO₂Cl₂ → O–MoO₂Cl* + HCl"}, {"sort": "an attack at the O that anchors the inhibitor, with a ligand going to the face's Zr", "equation": "[C₂H₅O]* + MoO₂Cl₂ → Cl* + [C₂H₅O]MoO₂Cl", "outcome": "Its products lie above any top that was found, so it rises to them.", "doubts": ["Some of these results are doubtful; see the notes after them."], "values": [{"quantity": "reaction energy with its last product in the gas, from the layer and the gas apart", "eV": {"r²SCAN+rVV10": -0.39, "HSE06-D3(BJ)": -0.42, "optB88-vdW": -0.28, "rev-vdW-DF2": -0.34, "ωB97M-V": -0.41}, "agreement": "The slab's 5 methods with dispersion agree on the sign, and span 0.14 eV, or 36% of r²SCAN+rVV10's value."}], "states": [{"state": "the surface without what leaves", "energy_eV": -0.39, "lengths_Å": {"Cl160–Zr99": 2.6}, "bonded_neighbours_Å": {"Zr99": "O111 2.06, O90 2.14, O96 2.17, O87 2.18, O106 2.19, O78 2.25, Cl160 2.60", "Cl160": "Zr99 2.60, Zr104 3.17"}, "bader_charges_e": {"Zr99": 2.65, "Cl160": -0.74}, "gap_eV": {"r²SCAN+rVV10": 4.07, "HSE06-D3(BJ)": 5.18}, "dipole_e_Å": 0.11}], "notes_on_the_results": {"doubts": ["Its product is a lower form that another search met, perhaps at another place, and no path to that form was searched.", "In the learned potential its products didn't keep the equation's bonds while they lay together on the surface, so only their energy apart is given."]}}], "not_searched": ["The clean face's reaction O–H* + MoO₂Cl₂ → O–MoOCl₂(OH)* wasn't searched here.", "The clean face's reaction MoO₂Cl₂ → MoO₂Cl* + Cl* wasn't searched here."], "rates": {"celsius": [250, 400, 550], "gas_pressure_Pa": 10, "log10_collisions_with_a_site_per_second": [4.2, 4.2, 4.1], "the_whole_molecule": {"vibrations": "estimated", "entropy_of_adsorption_J_per_mol_K_at_400_C_and_1_bar": -205, "desorption": {"log10_prefactor_per_second_at_400_C": 18.7, "arrhenius_activation_energy_eV_at_400_C": {"r²SCAN+rVV10": 2.14, "rev-vdW-DF2": 1.62, "optB88-vdW": 1.84, "HSE06-D3(BJ)": 2.26, "ωB97M-V": 2.3}, "log10_rate_constant_per_second": {"r²SCAN+rVV10": [-2.0, 2.6, 5.5], "rev-vdW-DF2": [3.0, 6.5, 8.7], "optB88-vdW": [0.9, 4.9, 7.4], "HSE06-D3(BJ)": [-3.2, 1.7, 4.8], "ωB97M-V": [-3.5, 1.5, 4.6], "spread": [6.5, 5.0, 4.1]}}, "log10_share_of_sites_taken_if_it_did_not_react": {"r²SCAN+rVV10": [0.0, 0.0, -1.4], "rev-vdW-DF2": [0.0, -2.4, -4.6], "optB88-vdW": [0.0, -0.8, -3.2], "HSE06-D3(BJ)": [0.0, 0.0, -0.8], "ωB97M-V": [0.0, 0.0, -0.6], "spread": [0.0, 2.4, 4.0]}}, "reactions": [{"equation": "O–H* + MoO₂Cl₂ → O–MoO₂Cl* + HCl"}, {"equation": "[C₂H₅O]* + MoO₂Cl₂ → Cl* + [C₂H₅O]MoO₂Cl, where the inhibitor's group is in square brackets", "note": "Its energy rises all the way to its products, with no transition state.", "vibrations": "estimated", "log10_rate_per_site_per_second_if_it_were_the_only_reaction": {"r²SCAN+rVV10": [3.0, 4.2, 4.1], "rev-vdW-DF2": [4.2, 4.2, 4.1], "optB88-vdW": [4.1, 4.2, 4.1], "HSE06-D3(BJ)": [2.0, 4.2, 4.1], "ωB97M-V": [1.6, 4.1, 4.1], "spread": [2.6, 0.1, 0.0]}}]}}, "notes_on_the_results": {"doubts": ["Every OH bridges two Zr, whereas half of those on the like face of HfO₂ are terminal, so the two differ in their sites as well as their cation."]}, "run_times": ["annealing of the layer with the learned potential PET-MAD and D3(BJ), 2 runs (156 to 162 atoms): 305 to 493 s each on 16 vCPUs (AMD EPYC).", "search for the precursor's poses on the layer with the learned potential PET-MAD and D3(BJ), 2 runs (161 to 167 atoms): 675 to 1,030 s each on 16 vCPUs (AMD EPYC).", "search for the precursor's reaction in the layer with the learned potential PET-MAD and D3(BJ), 3 runs (161 to 167 atoms): 3,086 to 4,090 s each on 16 vCPUs (AMD EPYC).", "r²SCAN+rVV10 relaxation of a molecule in the DFT code, with the learned potential PET-MAD choosing the steps, 4 runs (2 to 12 atoms): 15 to 92 s each on 8 vCPUs (AMD EPYC, Intel Xeon).", "r²SCAN+rVV10 single point of a molecule in the DFT code, with a search for lower electronic states, 4 runs (2 to 12 atoms): 16 to 91 s each on 8 vCPUs (AMD EPYC, Intel Xeon).", "r²SCAN+rVV10 relaxation, with the learned potential PET-MAD choosing the steps, 16 runs (149 to 167 atoms): 26 to 290 s each on 16 vCPUs (AMD EPYC, Intel Xeon).", "anneals by molecular dynamics, and relaxations with a learned potential, and not DFT, 5 runs (161 to 167 atoms): 102 to 214 s each on one shared H100.", "r²SCAN+rVV10 single point, with a search for lower electronic states, 13 runs (149 to 167 atoms): 97 to 522 s each on 16 vCPUs (AMD EPYC, Intel Xeon).", "r²SCAN+rVV10 held relaxation, with the learned potential PET-MAD choosing the steps, 2 runs (161 to 167 atoms): 125 to 131 s each on 16 vCPUs (Intel Xeon).", "rev-vdW-DF2 single point, with a search for lower electronic states, 5 runs (149 to 162 atoms): 53 to 111 s each on 16 vCPUs (AMD EPYC, Intel Xeon).", "optB88-vdW single point, with a search for lower electronic states, 5 runs (149 to 162 atoms): 47 to 76 s each on 16 vCPUs (AMD EPYC).", "HSE06-D3(BJ) single point, with a search for lower electronic states, 5 runs (149 to 162 atoms): 377 to 1,412 s each on 16 vCPUs (AMD EPYC, Intel Xeon).", "ωB97M-V single point, with a search for lower electronic states, 5 runs (149 to 162 atoms): 1,770 to 4,967 s each on 16 vCPUs (AMD EPYC, Intel Xeon).", "rev-vdW-DF2 single point of a molecule in the DFT code, with a search for lower electronic states, 4 runs (2 to 12 atoms): 15 to 75 s each on 8 vCPUs (AMD EPYC, Intel Xeon).", "optB88-vdW single point of a molecule in the DFT code, with a search for lower electronic states, 4 runs (2 to 12 atoms): 11 to 65 s each on 8 vCPUs (AMD EPYC, Intel Xeon).", "HSE06-D3(BJ) single point of a molecule in the DFT code, with a search for lower electronic states, 2 runs (2 to 5 atoms): 14 to 23 s each on 8 vCPUs (AMD EPYC).", "ωB97M-V single point of a molecule in the DFT code, with a search for lower electronic states, 2 runs (2 to 5 atoms): 35 to 38 s each on 8 vCPUs (AMD EPYC).", "HSE06-D3(BJ) single point of a molecule in the DFT code, with a search for lower electronic states, 2 runs (12 atoms): 45 to 66 s each on 16 vCPUs (Intel Xeon).", "ωB97M-V single point of a molecule in the DFT code, with a search for lower electronic states, 2 runs (12 atoms): 111 to 229 s each on 16 vCPUs (AMD EPYC, Intel Xeon).", "rev-vdW-DF2 single points on 3 structures in the DFT code, with a search for lower electronic states (167 atoms): 230 s on 16 vCPUs (AMD EPYC).", "optB88-vdW single points on 3 structures in the DFT code, with a search for lower electronic states (167 atoms): 230 s on 16 vCPUs (AMD EPYC).", "HSE06-D3(BJ) single points on 3 structures in the DFT code, with a search for lower electronic states (167 atoms): 1,082 s on 16 vCPUs (AMD EPYC).", "ωB97M-V single points on 3 structures in the DFT code, with a search for lower electronic states (167 atoms): 5,223 s on 16 vCPUs (AMD EPYC).", "r²SCAN+rVV10 search for a saddle in the DFT code, with the learned potential PET-MAD choosing the steps, 2 runs (161 atoms): 68 to 93 s each on 16 vCPUs (AMD EPYC).", "rev-vdW-DF2 single points on 5 structures in the DFT code, with a search for lower electronic states (161 atoms): 451 s on 16 vCPUs (AMD EPYC).", "optB88-vdW single points on 5 structures in the DFT code, with a search for lower electronic states (161 atoms): 1,244 s on 16 vCPUs (Intel Xeon).", "HSE06-D3(BJ) single points on 5 structures in the DFT code, with a search for lower electronic states (161 atoms): 4,660 s on 16 vCPUs (Intel Xeon).", "ωB97M-V single points on 5 structures in the DFT code, with a search for lower electronic states (161 atoms): 26,160 s on 16 vCPUs (Intel Xeon)."]}